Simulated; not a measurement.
{"formula": "C12H17OP", "space_group": "P2_1", "property": "relaxed structure and formation energy", "method": {"name": "r²SCAN+rVV10", "program": "dft", "known_error": "On molecular and organic crystals with hydrogen in our tests, none with a Hubbard U, it put 14 formation energies 0.1 eV per atom below their measured enthalpies, and made volumes 5% too small, on average. Its competing phases and elements may have used any of our builds. Put on one zero, their energies agreed within 0.13 meV per atom in nine of ten, but about one magnetic run in fifty ended in another state."}, "notes": ["The hull is built from a list of measured and predicted phases of these elements, in the same method. Most of those were relaxed by a learned potential and then loosely by DFT, which in a few left the potential's cell as it was.", "The formation energy leaves out zero-point energy, which matters with so much hydrogen.", "The cohesive energy is relative to free atoms, and not to free molecules.", "An organic compound can lie far above the hull and still keep, since its bonds change only over high barriers.", "The groups are judged by their atoms' distances, and leave out bonds to metals.", "A label such as C1 counts that element's sites, in the structure's order.", "The formation energy is relative to graphite, H₂ molecules, black P (measured enthalpies usually start from red P or else from white P, which lies higher) and O₂ molecules.", "Our list of phases has no other structure of this formula, so none was compared.", "In a crystal of molecules, the gap in r²SCAN+rVV10 was typically 35 to 45% narrower than by G₀W₀ in our tests."], "structure": {"cell": {"a": 6.261, "b": 7.313, "c": 11.843, "beta": 100.49}, "sites": [["C", "2a", 0.0023, 0, 0.1368], ["C", "2a", 0.0489, 0.8759, 0.4263], ["C", "2a", 0.1394, 0.8791, 0.5425], ["C", "2a", 0.1521, 0.7805, 0.3491], ["C", "2a", 0.1525, 0.1492, 0.1953], ["C", "2a", 0.242, 0.5373, 0.8732], ["C", "2a", 0.2484, 0.2136, 0.8166], ["C", "2a", 0.3016, 0.0163, 0.8502], ["C", "2a", 0.3338, 0.7878, 0.5822], ["C", "2a", 0.3454, 0.6874, 0.3899], ["C", "2a", 0.3593, 0.3559, 0.9028], ["C", "2a", 0.4364, 0.6913, 0.5062], ["H", "2a", 0.0309, 0.9805, 0.0488], ["H", "2a", 0.0578, 0.9538, 0.6014], ["H", "2a", 0.1024, 0.4481, 0.6031], ["H", "2a", 0.1258, 0.1744, 0.2827], ["H", "2a", 0.1247, 0.2782, 0.1481], ["H", "2a", 0.2068, 0.9204, 0.7907], ["H", "2a", 0.2639, -0.0119, 0.9349], ["H", "2a", 0.2747, 0.5882, 0.7908], ["H", "2a", 0.2935, 0.6417, 0.9383], ["H", "2a", 0.2925, 0.2428, 0.7329], ["H", "2a", 0.3233, 0.1122, 0.2005], ["H", "2a", 0.342, 0.3147, 0.9897], ["H", "2a", 0.4062, 0.7923, 0.6726], ["H", "2a", 0.4209, 0.6103, 0.3295], ["H", "2a", 0.4746, -0.009, 0.8536], ["H", "2a", 0.4135, 0.1186, 0.4627], ["H", "2a", 0.533, 0.3615, 0.9013], ["P", "2a", 0.0409, 0.7679, 0.197], ["O", "2a", 0.1703, 0.6416, 0.1365]], "relaxed_in": "r²SCAN+rVV10", "before_relaxation": {"source": "a measured one from the Crystallography Open Database", "space_group": "P2_1", "cell": {"a": 6.392, "b": 7.497, "c": 12.274, "beta": 100.71}, "sites": [["C", "2a", 0.0138, 0, 0.1405], ["C", "2a", 0.0461, 0.8762, 0.4208], ["C", "2a", 0.1323, 0.8793, 0.5332], ["C", "2a", 0.1481, 0.7854, 0.3468], ["C", "2a", 0.1584, 0.1462, 0.2006], ["C", "2a", 0.227, 0.5407, 0.8753], ["C", "2a", 0.2418, 0.2268, 0.8197], ["C", "2a", 0.2972, 0.0335, 0.8491], ["C", "2a", 0.3197, 0.7888, 0.5724], ["C", "2a", 0.3359, 0.6956, 0.388], ["C", "2a", 0.3429, 0.3647, 0.9049], ["C", "2a", 0.4206, 0.6975, 0.501], ["H", "2a", 0.0475, 0.9913, 0.0652], ["H", "2a", 0.0636, 0.9427, 0.5826], ["H", "2a", 0.0826, 0.436, 0.6055], ["H", "2a", 0.121, 0.1687, 0.2724], ["H", "2a", 0.1402, 0.2546, 0.1568], ["H", "2a", 0.2203, 0.9562, 0.792], ["H", "2a", 0.2576, 0.0052, 0.9197], ["H", "2a", 0.2623, 0.5895, 0.8069], ["H", "2a", 0.2681, 0.6279, 0.9349], ["H", "2a", 0.2884, 0.2535, 0.7488], ["H", "2a", 0.3057, 0.1077, 0.2107], ["H", "2a", 0.3287, 0.3272, 0.9797], ["H", "2a", 0.3778, 0.7902, 0.6486], ["H", "2a", 0.4065, 0.6329, 0.3392], ["H", "2a", 0.4491, 0.0157, 0.8545], ["H", "2a", 0.4524, 0.1358, 0.4718], ["H", "2a", 0.4947, 0.378, 0.9028], ["P", "2a", 0.0427, 0.7758, 0.1985], ["O", "2a", 0.1698, 0.6519, 0.1418]]}}, "values": {"formation_energy_eV_per_atom": -0.187, "energy_above_hull_meV_per_atom": 91, "cohesive_energy_eV_per_atom": 4.66, "band_gap_eV": 4.05, "gap_is_direct": false, "least_direct_gap_eV": 4.12, "density_g_per_cm3": 1.3, "volume_Å3_per_atom": 8.6, "magnetic_order": "none", "covalent_groups_of_non_metals_per_formula_unit": {"C12H17OP": 1}, "dimensions_of_bonding": 0, "is_polar": true, "nearest_neighbours_Å": {"C–H": 1.08, "C–C": 1.39, "P–O": 1.5}, "neighbours": {"C1 and C7": "1 H at 1.10 Å, 2 C at 1.52 to 1.54 Å (C–C–C 115 to 116°) and 1 P at 1.83 to 1.84 Å", "C2, C3, C9, C10 and C12": "1 H at 1.08 to 1.09 Å and 2 C at 1.39 to 1.40 Å (C–C–C 120°)", "C4": "2 C at 1.40 Å (119° apart) and 1 P at 1.81 Å", "C5 and C8": "3 H at 1.09 Å and 1 C at 1.52 Å", "C6 and C11": "2 H at 1.09 to 1.10 Å (107 to 108° apart) and 2 C at 1.53 to 1.54 Å (C–C–C 107°)", "H1, H2, H3, H4, H5, H6, H7, H8, H9, H10, H11, H12, H13, H14, H15, H16 and H17": "1 C at 1.08 to 1.10 Å", "P": "1 O at 1.50 Å and 3 C (1 at 1.81, 1 at 1.83 and 1 at 1.84 Å)", "O": "1 P at 1.50 Å"}, "lowest_mixture_of_other_formulas": [{"formula": "CH4", "space_group": "I-43m", "share_of_atoms": 0.524, "formation_energy_eV_per_atom": -0.258, "structure_is_from": "the Materials Project"}, {"formula": "C", "share_of_atoms": 0.239}, {"formula": "C4H12P2O3", "space_group": "C2/c", "share_of_atoms": 0.226, "formation_energy_eV_per_atom": -0.635, "structure_is_from": "OQMD"}, {"formula": "P", "share_of_atoms": 0.011}], "energy_above_that_mixture_meV_per_atom": 91}, "measured": ["Measured at 233 K: a = 6.392 Å, b = 7.497 Å, c = 12.274 Å and β = 100.71° (Inorganic Chemistry, 2001; COD 4320423). The relaxed volume is 7.7% smaller. In the measured cell, the relaxed fractional coordinates put every atom but H within 0.15 Å of its measured place, and every H within 0.33 Å. A measured place of H is often rough, above all where it was found with X-rays, which hardly see H and put it too near the atom that it is bonded to."], "notes_on_the_results": {"notes": ["DFT reaches this structure both by itself and after a learned potential has taken the relaxation's first steps. No distortion of lower symmetry was looked for, except any that an order of spins or orbitals brings, so the crystal may be unstable against one.", "Its volume ends 8% smaller than in the measured structure from which it began. The calculation leaves out thermal and zero-point expansion.", "The strongest bonds, judged by their lengths, form separate C₁₂H₁₇PO groups, and the shortest contact between those is H–H at 2.16 Å. Between atoms other than H it is C–O at 3.32 Å.", "No moments survive from a start with parallel spins.", "The band gap is indirect, from the zone-boundary point k = (0.5, 0.5, −0.5) to the zone-boundary point k = (0.5, 0, −0.5). The least direct gap lies at a point near k = (0.5, 0.41, −0.5). Here k is in the reciprocal axes of the conventional cell."]}, "run_times": {"relaxation_and_ground_state": ["The learned potential PET-MAD, first guess at the structure, which DFT may not use (62 atoms): 46 s on 4 vCPUs (AMD EPYC).", "r²SCAN+rVV10 single point, 2 runs (62 atoms, 24 k-points, spin-polarised): 22 to 25 s each on 16 vCPUs (AMD EPYC).", "r²SCAN+rVV10 relaxation, 3 runs (62 atoms): from 27 s (12 k-points, 9 steps) to 31 s (72 k-points, 2 steps) on 16 vCPUs (AMD EPYC), summing to 87 s.", "r²SCAN+rVV10 single point with band energies, 3 runs (62 atoms, 24 k-points): from 23 s (bands at 34 k-points) to 40 s (bands at 75 k-points) on 16 vCPUs (AMD EPYC), summing to 96 s.", "Together these used 64 vCPU-minutes."]}}